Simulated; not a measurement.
{"material": "amorphous SiO₂/largely crystalline HfO₂ with an oxide layer of 75% Be and 25% Ga", "family": "dipole layers between amorphous silica and largely crystalline hafnia", "design": {"dopant": "Ga", "codopant": "Be", "share": 75}, "added_cations_1e14_per_cm2": {"Be": 5.44, "Ga": 1.81}, "method": "Learned potentials made this structure. NEP89 quenched the two films, and PET-MAD relaxed them, and then, with every mass set to 25 u, melted the middle of the stack at 5000 K, held it at 3200 K for 4.5 ps, cooled it to 1400 K in 9 ps and then to 100 K, and relaxed it. r²SCAN at 500 eV (PAW, Γ point, dipole correction) then relaxed it for up to 12 steps, towards 0.12 eV/Å. Atoms tagged 0 stayed where the potentials put them, and those tagged 2 moved as one body. The undoped stacks' and crystalline oxides' values were calculated beforehand in the DFT code, with the same PAW files. A threshold shift is the vacuum step of a blank, which is the same stack with a layer of HfO₂, less this stack's.", "check_against_measurements": "This method missed its check: for six elements, differences between mean shifts were 0.32 V off, where 0.25 was allowed and predicting no change gives 0.44. That supports a large change's direction, and not its size. The other quantities are unchecked. No measured shift was compared for Be. No measured shift was compared for Ga.", "limits": "There is no silicon channel, gate metal or fixed charge, and the layer was put at the interface by hand. The potentials have no explicit long-range electrostatics. PET-MAD's energies favour large dipoles more than r²SCAN's do, so it probably exaggerates differences between layers. The slab's free faces can set its gap. The melt's height is fixed by an assumed volume for each oxide, which the added thickness mostly repeats.", "note": "This is one small glass. Its step scatters from glass to glass by 0.6 to 1.2 V, depending on the layer, so only the mean of many is a prediction. A state's shares are as the DFT code divides it among the atoms, and another division would give other shares.", "zero_of_the_shifts": "The blank only adds HfO₂ to HfO₂, which should shift nothing, yet its vacuum step lies 0.26 ± 0.05 V from that of the stack with no layer, for an unknown cause. So the zero of these shifts is unsure by about that much, and those from the blank were mostly more negative than the measured ones.", "threshold_shift_of_all_cells_V": {"mean": 0.144, "standard_error": 0.078, "cells": 127, "mean_from_the_stack_with_no_layer": 0.412}, "r2SCAN": {"vacuum_step_hafnia_less_silica_eV": -2.015, "slab_gap_eV": 3.51, "highest_filled_state_shares": {"O": 0.9, "Si": 0.0, "Hf": 0.01, "Be": 0.09, "Ga": 0.0}, "lowest_empty_state_shares": {"O": 0.4, "Si": 0.0, "Hf": 0.6, "Be": 0.0, "Ga": 0.0}, "threshold_shift_V": 0.37, "largest_force_left_eV_per_angstrom": 0.079, "dopants": {"Be": {"effective_coordination_number": 3.07, "oxygen_bond_angstrom": 1.58, "share_of_its_oxygens_on_Si": 0.19, "share_of_its_oxygens_on_Hf": 0.81}, "Ga": {"effective_coordination_number": 3.71, "oxygen_bond_angstrom": 1.828, "share_of_its_oxygens_on_Si": 0.67, "share_of_its_oxygens_on_Hf": 0.17}}, "Si_O_Si_bridges": 43, "oxygens_on_one_Si": 10, "O_O_bonds": 0}, "structure_from_the_learned_potentials": {"cell_angstrom": [10.5, 10.5, 28.0], "elements": "O O O O O O Si Si Si O O O Si O Si Si Si Si O O O O O Si O O O Si O O Si O O O Si O O O Si O O Si O O O O O Si Si O Si O O O O O Si O O Si O Si O Si Si Si O O Si O O O O Hf Hf O Hf Hf O O Hf O O O Hf O O O O O O O Hf O Hf O O O O O Hf Hf O O O Hf Hf Hf O Hf O Hf O O O Hf O Hf O O O O O Hf O O O O O Hf O O Hf O Hf O O O Hf O O Hf Hf O O O Be Be O O Be Be O O O O Ga O Be Ga Be", "tags": "11001100000011010001100001110101101101101100000100001011100001010101011112222112122221212122212121222122211211112112121221211112221211111111221211111111111111111", "positions_angstrom": [[0.349, 5.547, 12.664], [3.404, 5.01, 10.66], [2.245, 6.961, 6.157], [9.739, 0.756, 5.37], [0.376, 1.296, 11.091], [7.164, 10.179, 10.155], [4.377, 3.445, 6.938], [8.325, 4.834, 6.718], [2.793, 5.748, 7.085], [3.972, 4.904, 6.306], [1.731, 2.239, 9.008], [9.006, 8.667, 5.698], [4.828, 10.414, 12.413], [4.123, 9.047, 12.851], [6.05, 4.673, 8.946], [7.594, 0.308, 11.581], [5.438, 9.182, 6.774], [8.047, 7.608, 6.495], [8.058, 1.578, 7.141], [2.666, 2.44, 11.469], [3.746, 7.566, 10.816], [2.16, 9.079, 7.907], [0.265, 2.458, 6.947], [9.608, 6.411, 8.729], [4.755, 3.789, 8.498], [7.01, 3.842, 9.933], [2.524, 6.985, 13.144], [0.08, 10.249, 11.384], [3.973, 8.956, 6.099], [8.578, 4.321, 12.008], [6.451, 1.424, 7.019], [7.674, 1.924, 11.571], [4.071, 1.004, 13.414], [10.213, 9.863, 7.577], [9.981, 4.929, 11.431], [0.422, 3.826, 10.718], [1.187, 9.284, 5.5], [5.586, 6.056, 9.606], [3.146, 1.133, 14.736], [9.506, 5.06, 7.831], [9.559, 6.038, 10.307], [1.269, 6.236, 13.803], [5.422, 9.258, 8.417], [1.712, 4.614, 7.557], [3.032, 2.526, 6.824], [6.487, 8.022, 6.368], [5.645, 2.652, 6.306], [3.982, 6.283, 9.866], [9.346, 2.083, 6.281], [3.34, 6.514, 8.398], [2.411, 8.58, 6.371], [6.914, 4.845, 7.565], [6.434, 10.437, 12.652], [8.411, 7.38, 8.104], [0.468, 9.418, 10.056], [9.026, 10.149, 11.877], [1.336, 2.483, 10.569], [0.404, 7.352, 8.501], [8.251, 6.157, 5.781], [1.647, 2.975, 7.579], [6.047, 0.08, 6.215], [3.895, 7.507, 12.443], [5.942, 1.275, 8.551], [7.299, 3.482, 11.473], [10.173, 9.781, 5.956], [5.719, 10.455, 9.482], [8.738, 3.546, 5.797], [4.693, 0.187, 10.766], [0.667, 8.96, 8.521], [5.874, 3.828, 12.259], [0.41, 7.36, 14.614], [0.842, 9.687, 12.688], [8.73, 5.853, 14.93], [2.181, 4.426, 21.098], [9.178, 4.42, 21.104], [0.429, 0.285, 20.806], [0.434, 7.01, 22.199], [7.388, 7.933, 18.398], [5.793, 9.37, 18.793], [7.432, 5.535, 20.819], [0.211, 9.468, 14.523], [7.432, 0.286, 20.813], [5.683, 5.866, 22.63], [0.413, 3.006, 20.615], [3.93, 1.757, 22.199], [9.263, 6.796, 18.239], [2.179, 0.617, 22.616], [5.593, 1.681, 18.411], [5.678, 3.054, 22.583], [0.614, 1.631, 16.92], [2.189, 8.31, 22.562], [3.948, 8.259, 20.61], [0.425, 1.758, 22.198], [9.907, 0.736, 15.057], [3.939, 7.012, 22.198], [5.682, 4.158, 18.905], [9.185, 8.307, 22.576], [0.423, 9.396, 16.885], [2.185, 5.87, 22.622], [2.172, 3.056, 22.565], [5.684, 9.671, 21.094], [2.222, 0.081, 17.316], [9.181, 0.612, 22.624], [3.934, 0.286, 20.804], [5.689, 8.308, 22.574], [7.458, 2.88, 18.398], [5.769, 0.063, 16.982], [5.684, 4.421, 21.106], [3.9, 9.462, 17.146], [3.976, 2.802, 18.518], [2.191, 4.183, 18.941], [5.549, 5.477, 17.268], [5.676, 0.611, 22.621], [3.885, 6.608, 16.932], [5.132, 6.598, 12.902], [7.428, 1.758, 22.206], [7.727, 9.402, 16.97], [9.18, 9.671, 21.097], [2.106, 9.364, 18.969], [9.187, 5.864, 22.628], [3.938, 3.007, 20.617], [3.739, 4.082, 13.582], [3.936, 5.534, 20.814], [2.189, 5.32, 17.133], [2.368, 1.599, 18.632], [3.912, 1.272, 16.184], [5.616, 6.855, 18.845], [9.172, 3.055, 22.581], [7.426, 3.004, 20.621], [2.182, 9.675, 21.09], [9.219, 9.456, 18.95], [0.43, 5.532, 20.813], [3.923, 7.987, 18.483], [3.809, 4.069, 16.947], [9.203, 0.373, 17.193], [7.509, 1.448, 16.867], [9.211, 4.158, 19.071], [6.102, 4.924, 15.33], [0.429, 2.972, 18.522], [6.944, 6.878, 16.728], [0.428, 8.257, 20.613], [7.436, 7.011, 22.205], [0.27, 8.111, 18.541], [7.438, 8.256, 20.615], [6.088, 9.796, 15.242], [2.063, 10.435, 15.119], [9.278, 7.164, 14.749], [7.586, 5.508, 15.782], [7.763, 4.517, 17.187], [0.265, 4.563, 17.233], [2.506, 3.84, 14.424], [0.628, 1.669, 15.366], [9.24, 1.722, 18.671], [1.984, 2.37, 14.668], [1.893, 6.907, 18.335], [8.802, 8.672, 14.713], [5.359, 5.025, 13.73], [1.797, 5.146, 14.95], [7.429, 9.107, 15.377], [3.895, 3.695, 11.774], [9.236, 5.166, 17.81]]}, "structure_after_r2SCAN": {"cell_angstrom": [10.5, 10.5, 28.0], "elements": "O O O O O O Si Si Si O O O Si O Si Si Si Si O O O O O Si O O O Si O O Si O O O Si O O O Si O O Si O O O O O Si Si O Si O O O O O Si O O Si O Si O Si Si Si O O Si O O O O Hf Hf O Hf Hf O O Hf O O O Hf O O O O O O O Hf O Hf O O O O O Hf Hf O O O Hf Hf Hf O Hf O Hf O O O Hf O Hf O O O O O Hf O O O O O Hf O O Hf O Hf O O O Hf O O Hf Hf O O O Be Be O O Be Be O O O O Ga O Be Ga Be", "tags": "11001100000011010001100001110101101101101100000100001011100001010101011112222112122221212122212121222122211211112112121221211112221211111111221211111111111111111", "positions_angstrom": [[0.41, 5.59, 12.606], [3.436, 5.044, 10.672], [2.245, 6.961, 6.157], [9.739, 0.756, 5.37], [0.416, 1.317, 11.116], [7.22, 10.166, 10.11], [4.377, 3.445, 6.938], [8.325, 4.834, 6.718], [2.793, 5.748, 7.085], [3.972, 4.904, 6.306], [1.731, 2.239, 9.008], [9.006, 8.667, 5.698], [4.91, 10.421, 12.378], [4.199, 9.068, 12.844], [6.05, 4.673, 8.946], [7.664, 0.302, 11.528], [5.438, 9.182, 6.774], [8.047, 7.608, 6.495], [8.058, 1.578, 7.141], [2.702, 2.462, 11.448], [3.803, 7.61, 10.779], [2.16, 9.079, 7.907], [0.265, 2.458, 6.947], [9.608, 6.411, 8.729], [4.755, 3.789, 8.498], [7.054, 3.85, 9.895], [2.607, 7.002, 13.083], [0.135, 10.264, 11.369], [3.973, 8.956, 6.099], [8.633, 4.303, 11.988], [6.451, 1.424, 7.019], [7.749, 1.914, 11.491], [4.17, 1.055, 13.331], [10.213, 9.863, 7.577], [10.018, 4.941, 11.408], [0.458, 3.843, 10.694], [1.187, 9.284, 5.5], [5.604, 6.061, 9.599], [3.224, 1.193, 14.625], [9.506, 5.06, 7.831], [9.561, 6.048, 10.305], [1.346, 6.268, 13.73], [5.422, 9.258, 8.417], [1.712, 4.614, 7.557], [3.032, 2.526, 6.824], [6.487, 8.022, 6.368], [5.645, 2.652, 6.306], [4.005, 6.305, 9.854], [9.346, 2.083, 6.281], [3.34, 6.514, 8.398], [2.411, 8.58, 6.371], [6.914, 4.845, 7.565], [6.513, 10.444, 12.606], [8.411, 7.38, 8.104], [0.491, 9.439, 10.04], [9.087, 10.146, 11.864], [1.364, 2.497, 10.565], [0.404, 7.352, 8.501], [8.251, 6.157, 5.781], [1.647, 2.975, 7.579], [6.047, 0.08, 6.215], [3.978, 7.537, 12.398], [5.942, 1.275, 8.551], [7.368, 3.466, 11.42], [10.173, 9.781, 5.956], [5.761, 10.446, 9.465], [8.738, 3.546, 5.797], [4.748, 0.183, 10.746], [0.667, 8.96, 8.521], [5.942, 3.804, 12.198], [0.523, 7.39, 14.576], [0.94, 9.669, 12.63], [8.889, 5.839, 14.807], [2.309, 4.482, 20.941], [9.306, 4.475, 20.947], [0.557, 0.34, 20.65], [0.562, 7.065, 22.043], [7.517, 7.983, 18.249], [5.907, 9.427, 18.646], [7.56, 5.591, 20.662], [0.29, 9.485, 14.455], [7.56, 0.342, 20.656], [5.812, 5.921, 22.474], [0.542, 3.062, 20.458], [4.059, 1.812, 22.042], [9.384, 6.85, 18.091], [2.307, 0.672, 22.46], [5.712, 1.744, 18.269], [5.806, 3.11, 22.427], [0.724, 1.694, 16.786], [2.317, 8.365, 22.406], [4.076, 8.314, 20.454], [0.554, 1.813, 22.042], [9.992, 0.764, 14.952], [4.067, 7.067, 22.042], [5.796, 4.221, 18.749], [9.313, 8.362, 22.42], [0.541, 9.45, 16.751], [2.313, 5.925, 22.466], [2.301, 3.112, 22.408], [5.813, 9.727, 20.938], [2.33, 0.152, 17.187], [9.309, 0.667, 22.467], [4.062, 0.342, 20.648], [5.817, 8.363, 22.417], [7.57, 2.937, 18.247], [5.881, 0.112, 16.841], [5.812, 4.476, 20.95], [4.008, 9.53, 17.008], [4.096, 2.862, 18.356], [2.328, 4.252, 18.787], [5.672, 5.545, 17.108], [5.804, 0.667, 22.465], [4.012, 6.674, 16.783], [5.222, 6.629, 12.836], [7.556, 1.813, 22.049], [7.84, 9.465, 16.854], [9.308, 9.726, 20.94], [2.221, 9.428, 18.823], [9.315, 5.92, 22.471], [4.066, 3.063, 20.461], [3.837, 4.1, 13.524], [4.064, 5.589, 20.657], [2.317, 5.385, 16.998], [2.484, 1.667, 18.502], [3.994, 1.354, 16.071], [5.748, 6.915, 18.689], [9.3, 3.11, 22.425], [7.554, 3.06, 20.464], [2.311, 9.731, 20.934], [9.352, 9.514, 18.808], [0.559, 5.588, 20.656], [4.044, 8.05, 18.326], [3.929, 4.136, 16.785], [9.303, 0.44, 17.052], [7.613, 1.512, 16.723], [9.333, 4.222, 18.922], [6.24, 4.96, 15.198], [0.547, 3.04, 18.371], [7.086, 6.942, 16.566], [0.556, 8.312, 20.457], [7.565, 7.067, 22.049], [0.392, 8.169, 18.395], [7.566, 8.311, 20.459], [6.174, 9.778, 15.136], [2.158, 10.488, 15.003], [9.387, 7.178, 14.671], [7.723, 5.52, 15.633], [7.889, 4.569, 17.048], [0.389, 4.637, 17.106], [2.591, 3.875, 14.331], [0.71, 1.711, 15.235], [9.354, 1.79, 18.523], [2.052, 2.414, 14.542], [2.022, 6.981, 18.182], [8.89, 8.668, 14.632], [5.457, 5.038, 13.617], [1.885, 5.169, 14.853], [7.516, 9.082, 15.29], [3.959, 3.691, 11.72], [9.36, 5.222, 17.659]]}, "run_times": ["melt and quench of 2 cells with the learned potential PET-MAD, 64 runs (161 atoms): 1,880 to 5,848 s each on 4 vCPUs (AMD EPYC, Intel Xeon).", "r²SCAN relaxation, 127 runs (161 atoms): 128 to 845 s each on 16 vCPUs (AMD EPYC, Intel Xeon).", "HSE06 single point, 4 runs (161 atoms): 317 to 617 s each on 16 vCPUs (AMD EPYC)."]}